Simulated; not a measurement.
{"formula": "Rb2V3O8", "space_group": "P4bm", "property": "dielectric response", "method": {"name": "r²SCAN+U (U = 1 eV on V) finite displacements for the vibrations and the Born charges, by forces and Berry phases, and HSE06 perturbation theory for the electronic permittivity, at 0 K, in its magnetic order", "program": "dft", "known_error": "In our tests of this method on magnetic insulators in which HSE06 gave a value, most of them with a U, the electronic permittivity was typically 5% from the measured one (12 crystals, whose mean errors reached 10%), and the static one typically 7% (15, many measured at room temperature, whose mean errors reached 21%)."}, "notes": ["Perturbation theory here doesn't take r²SCAN with spin, so the electronic permittivity is HSE06's, on the same structure.", "The indices and the reflectance, at normal incidence, hold well below the gap and above the vibrations, and the polarisability is by Clausius and Mossotti's relation. A single permittivity is a mean over directions, and the single index and the reflectance follow from the mean electronic permittivity. The principal indices are listed lowest first, and the birefringence is their spread.", "Tensors have x along a and y in the plane of a and b, and a Born tensor is that of the atom at its site's listed position, with a row for each direction of the field. An element's sites are numbered in the structure's order.", "The listed frequencies are harmonic, at Γ and transverse, with each degenerate set given once. Stability away from Γ wasn't calculated.", "The static permittivity is for a cell that keeps its shape, so it leaves out any part from a piezoelectric strain.", "The remaining notes are on the crystal's structure and ground state.", "r²SCAN+U can choose the wrong magnetic order, or give one to a crystal that really has none.", "A U can give moments to a compound with one d electron that really has none, as it does the metal SrVO₃, and VO₂, whose ions really pair."], "caution": "The crystal's structure or ground state is in some doubt; see the notes after the results.", "structure": {"cell": {"a": 8.898, "c": 5.614}, "sites": [["Rb", "4c", 0.1698, 0.6698, 0], ["V", "2a", 0, 0, 0.4695], ["V", "4c", 0.3664, 0.8664, 0.4749], ["O", "2a", 0, 0, 0.7546], ["O", "2b", 0.5, 0, 0.3594], ["O", "4c", 0.3703, 0.8703, 0.7655], ["O", "8d", 0.085, 0.1929, 0.3672]], "relaxed_in": "r²SCAN+U (U = 1 eV on V)", "starting_structure": "a calculated one from the Materials Project"}, "values": {"static_permittivity": 7.44, "electronic_permittivity": 3.1, "ionic_permittivity": 4.34, "refractive_index": 1.76, "principal_refractive_indices": [1.627, 1.825, 1.825], "birefringence": 0.198, "reflectance_below_the_gap": 0.076, "electronic_polarisability_Å3_per_formula_unit": 21.9, "static_permittivity_tensor": [[8.59, 0, 0], [0, 8.59, 0], [0, 0, 5.15]], "electronic_permittivity_tensor": [[3.33, 0, 0], [0, 3.33, 0], [0, 0, 2.65]], "born_charges_e": [{"site": "Rb", "mean": 1.27, "tensor": [[1.17, 0.15, 0.01], [0.15, 1.17, 0.01], [0.02, 0.02, 1.47]]}, {"site": "V1", "mean": 3.66, "tensor": [[4.42, -0.08, 0], [0.08, 4.42, 0], [0, 0, 2.13]]}, {"site": "V2", "mean": 3.76, "tensor": [[4.29, 0.14, -0.06], [0.14, 4.29, -0.06], [0.08, 0.08, 2.69]]}, {"site": "O1", "mean": -1.16, "tensor": [[-0.91, -0.03, 0], [0.03, -0.91, 0], [0, 0, -1.66]]}, {"site": "O2", "mean": -2.24, "tensor": [[-2.87, -2.25, 0], [-2.25, -2.87, 0], [0, 0, -0.97]]}, {"site": "O3", "mean": -1.19, "tensor": [[-0.71, -0.15, -0.12], [-0.15, -0.71, -0.12], [-0.02, -0.02, -2.17]]}, {"site": "O4", "mean": -1.98, "tensor": [[-1.24, -1.05, -0.2], [-0.92, -3.84, -0.49], [-0.03, -0.27, -0.87]]}], "infrared_active_frequencies_cm-1": [41, 70, 74, 90, 98, 99, 119, 127, 156, 178, 189, 190, 231, 234, 270, 299, 340, 355, 360, 369, 425, 452, 455, 531, 745, 809, 868, 894, 952, 962, 1012], "permittivity_that_each_adds": [1.39, 0.03, 0.06, 0.03, 0.58, 0.24, 0.12, 0.01, 0.04, 0.02, 0.01, 0.0, 0.02, 0.0, 0.0, 0.0, 0.04, 0.0, 0.06, 0.27, 0.43, 0.0, 0.03, 0.01, 0.45, 0.4, 0.0, 0.01, 0.0, 0.03, 0.05], "other_optical_frequencies_cm-1": [35, 46, 82, 83, 99, 111, 111, 145, 173, 191, 294, 327, 341, 341, 348, 354, 404, 426, 538, 781, 856, 930, 961, 1007], "highest_polar_longitudinal_frequency_cm-1": 1050}, "ground_state": {"method": "r²SCAN+U", "program": "dft", "energy_above_hull_meV_per_atom": 0, "magnetic_order": "ferromagnetic", "kind_of_order_is_decided_in_this_method": false}, "notes_on_the_results": {"notes": ["Of the 4.34 that the ions add to the mean permittivity, 1.39 comes from the vibration at 41 cm⁻¹ (kinetic energy 67% Rb, 20% O and 12% V), 0.58 from that at 98 cm⁻¹ (64% Rb, 19% O and 17% V) and 0.45 from that at 745 cm⁻¹ (75% O and 25% V). The polar vibrations' mean frequency, weighted by what each adds and taken over inverse squares, is 68 cm⁻¹.", "The lowest optical vibration's kinetic energy is 99% Rb, and the highest one's 74% O and 26% V.", "For comparison, the crystal was relaxed again and calculated wholly in PBEsol, with a U of 2.4 eV on V. Its volume there is 0.4% smaller. Its gap on the k-mesh is then 1.63 eV. That gives a mean electronic permittivity of 3.63 and a static one of 8.75, with the lowest vibration at 31 cm⁻¹. That relaxation, and any run in PBEsol with phonons or Berry phases, count in this record's times, but not in its values.", "The remaining notes are on the crystal's structure and ground state.", "The magnetic order is undecided, since the lowest states are too close to rank with confidence."]}, "run_times": {"this_property": ["r²SCAN+U finite-difference Γ-point phonons with their ground state (26 atoms, 45 k-points, spin-polarised): 21 min on 16 vCPUs (AMD EPYC).", "r²SCAN+U single point with Berry-phase polarisation, 25 runs (26 atoms, 80 k-points, spin-polarised): 67 s to 4.0 min each on 16 vCPUs (AMD EPYC), summing to 63 min.", "r²SCAN+U single point with Berry-phase polarisation, 3 runs (26 atoms, 80 k-points, spin-polarised): 13 to 20 s each on one H100 GPU, summing to 47 s.", "HSE06 single point (26 atoms, 12 k-points, spin-polarised): 3.8 min on 16 vCPUs (AMD EPYC).", "HSE06 DFPT permittivity and Born charges with their ground state (26 atoms, 12 k-points, spin-polarised): 15 min on 32 vCPUs (AMD EPYC).", "PBEsol+U single point, 3 runs (26 atoms, spin-polarised): from 16 s (24 k-points) to 58 s (90 k-points) on 4 vCPUs, summing to 99 s.", "PBEsol+U search for the lowest filling of the orbitals (26 atoms, 8 k-points, spin-polarised, light settings): 9 s on 4 vCPUs (AMD EPYC 9R45).", "PBEsol+U relaxation (26 atoms, 24 k-points, spin-polarised, 6 steps): 53 s on 4 vCPUs (Intel Xeon Platinum 8375C).", "PBEsol+U single point with band energies, 2 runs (26 atoms, 90 k-points, spin-polarised): 75 s (bands at 19 k-points) and 1.7 min (bands at 27 k-points) on 4 vCPUs (Intel Xeon Platinum 8488C).", "PBEsol+U DFPT Γ-point phonons, permittivity and Born charges with their ground state (26 atoms, 45 k-points, 96-point k-mesh for the field's response in a reduced basis, spin-polarised): 2.6 min on one H100 GPU.", "Together these used 32 vCPU-hours and 3.4 min of an H100."]}}